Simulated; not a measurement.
{"formula": "Y(SO4)(OH)", "space_group": "P2_1/c", "property": "surface energy and band edges", "of": {"face": "(1 0 0)", "termination": "OH, with O at 0.45 Å and O at 0.85 Å beneath it as cut"}, "method": {"name": "r²SCAN on a slab, with HSE06 for the band edges that are marked so", "program": "dft", "known_error": "In our tests on ten faces, ionisation energies were on average 0.4 eV off in HSE06 and 0.8 in r²SCAN, and up to 1.1 and 1.7 too low (MgO), and seven faces' affinities 0.3 and 0.4 eV off on average, and up to 0.9 and 1.2; the surface energy is untested."}, "notes": ["The band edges are the crystal's own, and leave out the face's states in the gap.", "The cut isn't flat, but goes round some atoms.", "The cut breaks 13.3 Y–O (2.31 to 2.71 Å) bonds per nm², besides 3.3 H···O (2.14 Å) hydrogen bonds, for the two new faces together.", "The slab is bare and stoichiometric. A learned potential (PET-OMat) chose its cut and starting positions, from which r²SCAN relaxed it, with its middle held. A reconstruction may have been missed.", "The remaining notes are on the crystal's structure and ground state.", "The gap in r²SCAN is typically 20 to 30% too narrow, by our tests."], "caution": "Some of these results are doubtful; see the notes after them.", "values": {"surface_energy_J_per_m2": 0.63, "ionisation_energy_eV": 7.87, "electron_affinity_eV": 1.6, "ionisation_energy_hse06_eV": 8.75, "electron_affinity_hse06_eV": 1.19, "gap_at_face_eV": 5.35, "filled_surface_states_above_valence_top_eV": 0.75, "empty_surface_states_below_conduction_bottom_eV": 0.18, "tensile_surface_stress_averaged_over_directions_N_per_m": 0.7, "outer_atoms_move_out_from_slab_middle_A": {"H": 0.09, "O": 0.08}}, "structure": {"cell": {"a": 7.966, "b": 10.943, "c": 10.993, "beta": 132.37}, "sites": [["Y", "4e", 0.2118, 0.0622, 0.3726], ["Y", "4e", 0.2787, 0.575, 0.5904], ["H", "4e", 0.0446, 0.1189, 0.8803], ["H", "4e", 0.4493, 0.5873, 0.1427], ["S", "4e", 0.1339, 0.1704, 0.6349], ["S", "4e", 0.4104, 0.6914, 0.3666], ["O", "4e", 0.0298, 0.5446, 0.6301], ["O", "4e", 0.0484, 0.5948, 0.902], ["O", "4e", 0.0977, 0.2004, 0.1576], ["O", "4e", 0.1243, 0.171, 0.4966], ["O", "4e", 0.2318, 0.6278, 0.3513], ["O", "4e", 0.3186, 0.7389, 0.2059], ["O", "4e", 0.3546, 0.1248, 0.7833], ["O", "4e", 0.4057, 0.1052, 0.072], ["O", "4e", 0.4857, 0.0124, 0.3572], ["O", "4e", 0.4956, 0.7059, 0.9815]], "relaxed_in": "r²SCAN", "starting_structure": "a measured one from the Crystallography Open Database", "slab": {"atoms": 192, "thickness_A": 17.7, "surface_cell": {"a": 10.99, "b": 10.94, "gamma": 90.0}}}, "ground_state": {"method": "r²SCAN", "program": "dft", "energy_above_hull_meV_per_atom": 0, "magnetic_order": "none"}, "notes_on_the_results": {"notes": ["The gap is wider than any in our tests, so the band edges may be off by more than in those."]}, "run_times": {"this_property": ["The learned potential PET-OMat, first guess at the structure, which DFT may not use (64 atoms): 19 s on 4 vCPUs (AMD EPYC).", "The learned potential PET-OMat, screening and relaxations of candidate slabs, 4 runs: from 5.7 min (at most 128 atoms, 1 face) to 24 min (at most 128 atoms, 8 faces) on 16 vCPUs, summing to 51 min.", "r²SCAN relaxation in a fixed cell, 5 runs (cell with vacuum): from 49 s (128 atoms, 6 k-points, 7 steps) to 4.6 min (192 atoms, 6 k-points, 8 steps) on 16 vCPUs, summing to 13 min.", "r²SCAN single point, 11 runs: from 24 s (64 atoms, 24 k-points) to 4.4 min (192 atoms, 6 k-points, cell with vacuum) on 16 vCPUs (Intel Xeon), summing to 19 min.", "r²SCAN single point with band energies, 4 runs: from 7 s (64 atoms, 12 k-points, bands at 1 k-point) to 6.3 min (192 atoms, 6 k-points, bands at 17 k-points, cell with vacuum) on 16 vCPUs (Intel Xeon), summing to 13 min.", "HSE06 single point (64 atoms, 8 k-points): 47 s on 32 vCPUs (Intel Xeon).", "HSE06 single point, 2 runs (128 atoms, cell with vacuum): 2.1 min (2 k-points) and 9.7 min (4 k-points) on 16 vCPUs (Intel Xeon).", "Together these used 29 vCPU-hours.", "These runs were for 3 cuts of its faces together."]}}